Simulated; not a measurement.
{"formula": "PbSe", "space_group": "Fm-3m", "property": "point defect", "of": {"defect": "Se on Pb's site"}, "method": {"name": "HSE06 supercell at one k-point, with the atoms relaxed from where r²SCAN+rVV10 left them after a search in PBEsol, and corrected for its size, with r²SCAN+rVV10's changes of energy in a larger supercell of 128 atoms", "program": "VASP 6.6.1, with our DFT code for the band gap and the permittivities, our DFT code for the step to the valence-band top, and pydefect 0.10.1 for the correction", "known_error": "This sort of defect wasn't checked systematically, but donors' levels deeper than 0.1 eV were 0.3 eV from measured ones on average, and anion vacancies' 0.5 eV; those tests had no larger supercell and no relaxation in the hybrid. Any check of this hybrid's levels against measurement, here or in the notes, used r²SCAN's step from the supercell's highest filled level to the valence-band top. None was repeated with the hybrid's own step, which is used here. That step is calculated in our DFT code, and is taken to be the same in VASP."}, "notes": ["Charges from +2 to −2 were calculated, in a supercell of 54 atoms whose images lie 13.0 Å apart. There, at one mean-value k-point, away from Γ, VASP relaxed 17 defect structures with PBEsol, and then, with r²SCAN+rVV10, the best at each charge that the defect held. A relaxation stops, often at its first step in the second functional, once it is predicted to gain under 4 meV more in the first or 8 meV in the second, and that gain is counted. One that runs out of steps may have up to 50 meV left. The size correction (after Kumagai and Oba) uses a static permittivity of over 200.", "The remaining notes are on the crystal's structure and ground state.", "Without spin–orbit coupling, the gap in r²SCAN+rVV10 of a compound of Pb, Bi or Po can be far wider than the real one, as it is in PbTe and Bi₂Te₃.", "With spin–orbit coupling a gap in r²SCAN+rVV10 is usually too narrow, so it needn't be nearer the real one than the gap without."], "caution": "Some of these results are doubtful; see the notes after them.", "values": {"host_band_gap_eV": 0.72, "stable_charges": [2, 0, -2], "transition_levels": [{"charges": "+2/0", "above_valence_band_eV": 0.06, "below_conduction_band_eV": 0.66}, {"charges": "0/-2", "above_valence_band_eV": 0.21, "below_conduction_band_eV": 0.51}]}, "structure": {"cell": {"a": 6.14}, "sites": [["Pb", "4a", 0, 0, 0], ["Se", "4b", 0.5, 0.5, 0.5]], "relaxed_in": "r²SCAN+rVV10", "starting_structure": "a measured one from the Crystallography Open Database"}, "ground_state": {"method": "r²SCAN+rVV10", "program": "our DFT code", "energy_above_hull_meV_per_atom": 0, "magnetic_order": "none"}, "notes_on_the_results": {"notes": ["VASP then relaxed the perfect cell and five of the defect's structures in HSE06, on the same lattice but without dispersion forces. The perfect cell's atoms hardly moved. The valence-band top is the perfect cell's highest level, moved by HSE06's own step from its k-point to the true top, and the gap of 0.7 eV is HSE06's by our DFT code. Spin–orbit coupling is left out, and may narrow that gap by up to about 1 eV. The step from the perfect cell's highest filled level to the valence-band top is 0.39 eV, by two HSE06 runs in our DFT code on r²SCAN+rVV10's structures: the perfect supercell at its one k-point, and the crystal's own cell on a k-mesh. Having only one k-point shifts that level, usually downwards through the exact exchange, and counting the step from it cancels that error.", "With r²SCAN+rVV10, VASP also relaxed the states that are stable or nearly so in a larger supercell, of 128 atoms whose images lie 17.4 Å apart, and corrected them likewise. That changed their energies by +0.37 eV at +2, +0.37 eV at +1, +0.28 eV at 0, +0.33 eV at −1 and +0.41 eV at −2. HSE06 wasn't run in that cell, and its energies at those charges are given the same changes.", "As the Fermi level rises through the gap, the defect's charge goes from +2 to 0, then −2. (+2/0) lies 0.06 eV above the valence-band top and 0.66 eV below the conduction-band bottom. It takes more than one electron at once (negative U), and there the charge +1 lies 0.11 eV higher. (0/−2) lies 0.21 eV above the valence-band top and 0.51 eV below the conduction-band bottom. It takes more than one electron at once (negative U), and there the charge −1 lies 0.16 eV higher.", "At a charge of +2, it has 3 Se at 2.39 to 2.42 Å, where Pb had 6 Se at 3.07 Å, and lies 0.7 Å off the site. At a charge of 0, it has 3 Se at 2.44 to 2.62 Å, where Pb had 6 Se at 3.07 Å, and lies 1.3 Å off the site. At a charge of −2, it has 2 Se at 2.37 to 3.03 Å and 1 Pb at 2.86 Å, where Pb had 6 Se at 3.07 Å, and lies 1.8 Å off the site, and one Se atom has moved 0.8 Å away from the defect's site.", "The defect's own relaxation in HSE06 gained 0.05 eV at +2, 0.03 eV at +1, 0.03 eV at 0, 0.04 eV at −1 and 0.03 eV at −2.", "The following capture's numbers are only for information, and aren't settled, since one of its two states isn't counted as stable. At a charge of −1 the defect can capture a hole from the valence-band top, which frees 0.38 eV. The atoms then move, by 7.9 amu^½ Å in mass-weighted distance, and give 0.52 eV to phonons, which is more than that, so it gives off no light. Of that relaxation, 0.06 eV is the correction for the cell's size, mostly for the ions' polarisation beyond it. The motion and its forces are only those within the cell. By the forces that set off that motion, the phonons' mean energy is 6 meV, and so the Huang–Rhys factor is 91. The two states' parabolas cross 0.01 eV up, which is the classical barrier to capture without light. Any error in HSE06's gap passes into these energies. This capture is at the level (0/−1), 0.38 eV above the valence-band top and 0.35 eV below the conduction-band bottom. That isn't among the levels above, since the state at a charge of −1 misses being stable by 0.16 eV where it comes nearest. In that state, with one unpaired electron and 39% of the atoms' spin on one Se, it has 2 Se at 2.53 to 2.59 Å and 1 Pb at 3.02 Å, where Pb had 6 Se at 3.07 Å, and lies 1.5 Å off the site.", "That near the valence-band top, and at so high a charge, (+2/0) may not lie in the gap at all, given the error of the correction for the cell's size.", "Places off the site weren't searched at a charge of +2, and so small an ion may lie lower at one. Only the nearest neighbours are listed, so longer bonds may be left out.", "The remaining notes are on the crystal's structure and ground state.", "An estimate puts this formula's other structure higher. It rests on a stored DFT result in our DFT code's r²SCAN+rVV10."]}, "run_times": {"this_property": ["Our DFT code, r²SCAN single point, 2 runs (2 atoms): 3 s (6×6×6 k-mesh) and 5 s (9×9×9 k-mesh) on 4 vCPUs.", "Our DFT code, r²SCAN single point with band energies, 3 runs (2 atoms, 7×7×7 k-mesh): from 3 s (bands at 3 k-points) to 5 s (bands at 4 k-points) on 4 vCPUs, summing to 13 s.", "Our DFT code, HSE06 single point (2 atoms, 6×6×6 k-mesh): 5 s on 16 vCPUs (AMD EPYC).", "Our DFT code, r²SCAN DFPT Γ-point phonons, permittivity and Born charges with their ground state (2 atoms, 9×9×9 k-mesh, 9×9×9 k-mesh for the density and further k-points of its own for the field's response): 30 s on 4 vCPUs (Intel Xeon).", "Our DFT code, r²SCAN DFPT Γ-point phonons with their ground state (2 atoms, 14×14×14 k-mesh): 6 s on 16 vCPUs (AMD EPYC).", "pydefect, finite-size charge corrections, 25 runs: 1 to 3 s each on 4 vCPUs, summing to 51 s.", "Our DFT code, HSE06 single point of the perfect supercell for the step to the valence-band top (54 atoms, 1 k-point): 17 s on 16 vCPUs (Intel Xeon).", "Our DFT code, HSE06 single point with band edges for the step to the valence-band top (2 atoms, 392 k-points): 7 s on 16 vCPUs (Intel Xeon).", "Its runs, timed or not, include those on the perfect crystal, and the semilocal search for the defect's structures."]}}